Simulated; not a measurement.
{"formula": "Ag3(PF6)Cl2", "space_group": "C2/m", "property": "spin–orbit splittings at the band edges", "method": {"name": "r²SCAN with spin–orbit coupling", "program": "dft", "known_error": "In our tests on 11 semiconductors with no atom heavier than tellurium, r²SCAN's split-off energies were typically 5% under the measured ones (in Carrier and Wei, arXiv:cond-mat/0403409), while its gaps are usually too narrow, and its spin splittings have had only one test against measurement (Sakano et al., arXiv:1205.3005)."}, "notes": ["The bands, and so the gap, were made self-consistent with spin–orbit coupling, with no atom moved.", "The crystal has an inversion, which with time reversal keeps every level twofold, so no band's spins are split.", "Coordinates of k are in the reciprocal axes of the conventional cell.", "The remaining notes are on the crystal's structure and ground state.", "r²SCAN puts Cu's and Ag's filled d levels too high, so such a compound's gap is typically 1 to 2 eV too narrow, and can close."], "structure": {"cell": {"a": 13.391, "b": 6.497, "c": 4.567, "beta": 94.15}, "sites": [["Ag", "2a", 0, 0, 0], ["Ag", "4f", 0.25, 0.25, 0.5], ["P", "2d", 0, 0.5, 0.5], ["Cl", "4i", 0.1854, 0, 0.1247], ["F", "4i", 0.4144, 0, 0.7302], ["F", "8j", 0.0608, 0.323, 0.6894]], "relaxed_in": "r²SCAN", "starting_structure": "a calculated one from the Alexandria database"}, "values": {"r²SCAN_gap_without_the_coupling_eV": 2.55, "r²SCAN_gap_with_the_coupling_eV": 2.51, "valence_top_at": "zone-boundary point k = (1, 0, −0.5)", "conduction_bottom_at": "Γ", "valence_spin_splitting_meV": 0, "valence_spin_splitting_coefficient_α_eV_Å": 0, "conduction_spin_splitting_meV": 0, "conduction_spin_splitting_coefficient_α_eV_Å": 0}, "ground_state": {"method": "r²SCAN", "program": "dft", "energy_above_hull_meV_per_atom": 0, "magnetic_order": "none"}, "notes_on_the_results": {"notes": ["Without the coupling, neither edge is a threefold level that lies clear of the other bands, so no split-off energy is given."]}, "run_times": {"this_property": ["r²SCAN+SOC single point with band energies (12 atoms, 48 k-points, with a search for the band edges over many further k-points): 9 s on 16 vCPUs (AMD EPYC)."]}}